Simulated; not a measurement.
{"formula": "InAl3(BO3)4", "space_group": "R32", "property": "lattice thermal conductivity", "of": {"temperature_K": 300}, "method": {"name": "the phonons' Boltzmann equation with three-phonon, four-phonon and isotope scattering, and wave-like tunnelling between branches, on forces from r²SCAN", "program": "The DFT code, phono3py 4.13 and FourPhonon 1.3, with our own scripts for the force constants", "known_error": "In our test of r²SCAN near 300 K on 44 crystals that are bonded in three dimensions, it lay typically 13% above single crystals' measured values and 50% above polycrystals', and one in ten was off by a factor of 2."}, "notes": ["The conductivity is a mean over directions, for the perfect lattice as it is at 0 K, whether or not that survives to this temperature.", "The force constants were fitted to the forces in 70 randomly displaced supercells, with Born charges found by perturbation theory with r²SCAN.", "The strongest bonds set the cubic forces' share, which says little of a loosely held atom.", "The carriers' medians are weighted by the heat that each mode carries, and that of the free path needn't be the product of the other two. These medians follow whichever modes still carry the heat, so more scattering can raise them.", "Branches are counted from the lowest at each wavevector.", "The phonons' mesh has 375 wavevectors, and a listed mode's share of the heat is that of all its equivalent wavevectors together. The modes nearest Γ also stand for the longer waves that the mesh misses, so their shares, and those of the lowest frequencies, depend on the mesh.", "Tunnelling between branches is in the conductivity, and is left out of the shares of the heat and of the medians.", "The crystal is taken as perfectly ordered, and any mixing of its elements on one kind of site, as in a solid solution, would usually lower the conductivity, and greatly if their masses differ widely.", "An element's sites are numbered in the order in which the structure lists them.", "Wavevectors q are in the reciprocal axes of the conventional cell.", "The remaining notes are on the crystal's structure and ground state.", "The gap in r²SCAN is typically 20 to 30% too narrow, by our tests."], "values": {"conductivity_W_per_m_K": 10, "conductivity_by_axis_W_per_m_K": {"a": 9.9, "b": 9.9, "c": 11}, "isotopically_pure_conductivity_W_per_m_K": 10, "conductivity_in_100_nm_grains_W_per_m_K": 6.8, "conductivity_by_axis_within_one_100_nm_grain_W_per_m_K": {"a": 6.5, "b": 6.5, "c": 7.4}, "frequency_below_which_heat_is_carried_in_100_nm_grains_cm-1": {"50%": 166, "90%": 357}, "percent_of_heat_by_the_lowest_three_branches_in_100_nm_grains": 42, "lattice_thermal_diffusivity_mm2_per_s": 3.7, "isochoric_heat_capacity_MJ_per_m3_K": 2.74, "heat_carriers": {"median_free_path_nm": 29, "median_speed_km_per_s": 4.2, "median_lifetime_ps": 7.3, "percent_of_heat_capacity_that_carries_half_the_heat": 0.84}, "frequency_below_which_heat_is_carried_cm-1": {"50%": 96, "90%": 309}, "percent_of_heat_by_frequency_cm-1": {"0 to 50": 16, "50 to 100": 37, "100 to 150": 8, "150 to 200": 18, "200 to 250": 5, "250 to 300": 5, "300 to 350": 4, "350 to 400": 2, "400 to 450": 2, "over 450": 3}, "percent_of_heat_by_branch": {"1": 19, "2": 24, "3": 16, "4": 9, "5": 7, "6": 6, "7 to 60": 19}, "modes_that_carry_the_most_heat": [{"branch": 2, "at": "q = (1/5, 0, 0)", "equivalent_wavevectors": 6, "frequency_cm-1": 49, "speed_km_per_s": 5.7, "lifetime_ps": 46, "percent_of_heat": 9.7}, {"branch": 3, "at": "q = (1/5, 0, 0)", "equivalent_wavevectors": 6, "frequency_cm-1": 82, "speed_km_per_s": 8.1, "lifetime_ps": 15, "percent_of_heat": 6.3}, {"branch": 3, "at": "q = (0, 0, 1/5)", "equivalent_wavevectors": 2, "frequency_cm-1": 75, "speed_km_per_s": 7.2, "lifetime_ps": 33, "percent_of_heat": 4.7}, {"branch": 2, "at": "q = (1/5, 0, 1/5)", "equivalent_wavevectors": 6, "frequency_cm-1": 67, "speed_km_per_s": 4.5, "lifetime_ps": 32, "percent_of_heat": 4.0}, {"branch": 1, "at": "q = (1/5, 0, 0)", "equivalent_wavevectors": 6, "frequency_cm-1": 36, "speed_km_per_s": 4.3, "lifetime_ps": 32, "percent_of_heat": 3.7}, {"branch": 1, "at": "q = (1/5, 0, 1/5)", "equivalent_wavevectors": 6, "frequency_cm-1": 56, "speed_km_per_s": 4.4, "lifetime_ps": 30, "percent_of_heat": 3.7}, {"branch": 2, "at": "q = (0, 1/5, 1/5)", "equivalent_wavevectors": 6, "frequency_cm-1": 67, "speed_km_per_s": 4.5, "lifetime_ps": 21, "percent_of_heat": 2.8}, {"branch": 1, "at": "q = (0, 1/5, 1/5)", "equivalent_wavevectors": 6, "frequency_cm-1": 66, "speed_km_per_s": 4.8, "lifetime_ps": 17, "percent_of_heat": 2.5}], "heat_capacity_weighted_anharmonic_linewidth_percent_of_frequency": 1.1, "cubic_forces_at_classical_thermal_displacements_percent_of_harmonic": 11, "four_phonon_percent_of_heat_carrying_phonons_scattering": 4, "tunnelling_percent_of_conductivity": 6}, "structure": {"cell": {"a": 9.249, "c": 7.129}, "sites": [["In", "3a", 0, 0, 0], ["Al", "9d", 0.556, 0, 0], ["B", "3b", 0, 0, 0.5], ["B", "9e", 0.446, 0, 0.5], ["O", "9e", 0.5932, 0, 0.5], ["O", "9e", 0.8513, 0, 0.5], ["O", "18f", 0.0324, 0.2145, 0.1828]], "relaxed_in": "r²SCAN", "starting_structure": "a calculated one from the Alexandria database"}, "ground_state": {"method": "r²SCAN", "program": "dft", "energy_above_hull_meV_per_atom": 10, "magnetic_order": "none"}, "notes_on_the_results": {"notes": ["The conductivity would be 4% higher without four-phonon scattering, and unchanged in the relaxation-time approximation.", "Our own correction for the longest sound waves, which phono3py's mesh samples poorly, gives 15% of the conductivity.", "The grains' walls are taken to scatter every phonon. The conductivity in grains includes 0.66 W/(m K) of tunnelling, which was calculated again with the walls' scattering added to the modes' widths. The values by axis within one grain include tunnelling.", "Tunnelling isn't calculated again for the mean values without four-phonon scattering and with one isotope of each element, but is held at 0.66 W/(m K).", "By the fitted force constants, the lowest optical mode at Γ is 118 cm⁻¹, moving the atoms mostly along c, with 57% of its kinetic energy on In and 31% on O (15% on O1 and 10% on O3); and the lowest mode of the waves that double the cell, at q = (1/2, 0, 1/2), is 98 cm⁻¹, with 78% of its kinetic energy on In and 14% on O (11% on O3). A mode can be low because its atoms are heavy, so these shares needn't show which atom is held most loosely.", "A separate calculation of its harmonic spectrum, by frozen waves, found no imaginary mode at its own wavevectors."]}, "run_times": {"this_property": ["Drawing of randomly displaced supercells: 2 s on 4 vCPUs (AMD EPYC).", "r²SCAN single point, 12 runs: from 11 s to 20 s (both of those: 60 atoms, 2×2×2 k-mesh) on 4 vCPUs (AMD EPYC), summing to 2.9 min.", "r²SCAN single point, 62 runs: from 4 s (60 atoms, 12 k-points) to 18 s (100 atoms, 12 k-points) on 16 vCPUs (AMD EPYC), summing to 10 min.", "r²SCAN DFPT permittivity and Born charges with their ground state (20 atoms, 4×4×4 k-mesh, further k-points of its own for the field's response): 8 s on 16 vCPUs (AMD EPYC).", "phono3py and FourPhonon, phonon Boltzmann transport with three-phonon scattering and randomly sampled four-phonon processes, after a fit of force constants to given forces (20 atoms, 375 three-phonon q-points): 4.9 min on 16 vCPUs (AMD EPYC).", "Together these used 4.3 vCPU-hours."]}}